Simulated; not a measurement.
{"formula": "BaZnO2", "space_group": "Cmcm", "property": "spin–orbit splittings at the band edges", "method": {"name": "r²SCAN with spin–orbit coupling", "program": "dft", "known_error": "In our tests on 11 semiconductors with no atom heavier than tellurium, r²SCAN's split-off energies were typically 5% under the measured ones (in Carrier and Wei, arXiv:cond-mat/0403409), while its gaps are usually too narrow, and its spin splittings have had only one test against measurement (Sakano et al., arXiv:1205.3005)."}, "notes": ["The bands, and so the gap, were made self-consistent with spin–orbit coupling, with no atom moved.", "The crystal has an inversion, which with time reversal keeps every level twofold, so no band's spins are split.", "The remaining notes are on the crystal's structure and ground state.", "The gap in r²SCAN is typically 20 to 30% too narrow, by our tests."], "caution": "The crystal's structure or ground state is in some doubt; see the notes after the results.", "values": {"r²SCAN_gap_without_the_coupling_eV": 2.82, "r²SCAN_gap_with_the_coupling_eV": 2.82, "valence_top_at": "Γ", "conduction_bottom_at": "Γ", "valence_spin_splitting_meV": 0, "valence_spin_splitting_coefficient_α_eV_Å": 0, "conduction_spin_splitting_meV": 0, "conduction_spin_splitting_coefficient_α_eV_Å": 0}, "structure": {"cell": {"a": 3.478, "b": 11.986, "c": 5.945}, "sites": [["Ba", "4c", 0, 0.3728, 0.25], ["Zn", "4c", 0, 0.1073, 0.25], ["O", "4a", 0, 0, 0], ["O", "4c", 0, 0.691, 0.25]], "relaxed_in": "r²SCAN", "starting_structure": "a calculated one from the Alexandria database"}, "ground_state": {"method": "r²SCAN", "program": "dft", "energy_above_hull_meV_per_atom": 6, "magnetic_order": "none"}, "notes_on_the_results": {"notes": ["Without the coupling, the valence edge at Γ has three levels within 241 meV. With it, the second pair of levels there lies 176 meV lower than the first, and the third 243 meV lower. The closest fit to one threefold level has a split-off energy of 30 meV. That doesn't count as a value, since unrelated levels can fit so small an energy by chance.", "Without the coupling, the conduction edge isn't a threefold level that lies clear of the other bands, so it gets no split-off energy.", "The remaining notes are on the crystal's structure and ground state.", "The crystal lies 6 meV per atom above another structure of this formula, a measured one (COD 1540010) in space group P3_121."]}, "run_times": {"this_property": ["r²SCAN+SOC single point with band energies (8 atoms, 80 k-points, with a search for the band edges over many further k-points): 5 s on 16 vCPUs (AMD EPYC)."]}}